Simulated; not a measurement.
{"formula": "Hf10Si7", "space_group": "P-31m", "property": "optical response and colour of a metal", "method": {"name": "r²SCAN", "program": "dft", "known_error": "In our tests on 21 metals, its reflectance near 633 nm missed the measured one by 4 percentage points in the median, but by 19 to 28 in copper, TiN and AuAl₂, and in an earlier test by 38 in VN."}, "notes": ["The spectrum is that of independent particles, without local fields or spin–orbit coupling. The free electrons' damping isn't calculated, but taken as 0.1 eV. The transitions between bands are smeared by 0.1 eV, and their lifetimes, which would smooth peaks and dips, are left out.", "A reflectance is a flat surface's at normal incidence, and the colour is that of its mirror reflection in daylight. They and ε are means over polarisations. The film is free-standing and has that mean ε, and the sunlight is AM1.5G. The sphere is far smaller than the wavelength, and a value for a range is a mean over photon energy.", "The lowest plasmon is taken as the first energy at which ε₁ rises through zero with an ε₂ under 2, or under 5 if that zero is sharp. The strongest peak of energy loss can lie far higher. Over 8 eV ε₁ often grazes zero, so the plasmon can be many eV wide, and another zero could have counted. Its energy hasn't been tested against measurement."], "values": {"unscreened_plasma_energy_of_free_electrons_eV": 2.69, "least_unscreened_plasma_energy_over_polarisations_eV": 2.0, "polarisation_of_plasmon_and_onset": "along c", "lowest_plasmon_eV": 18.45, "interband_onset_eV": null, "reflectance_percent": {"450 nm": 46, "550 nm": 47, "633 nm": 49, "650 nm": 50}, "permittivity_at_633_nm": {"ε1": 3.0, "ε2": 17}, "interband_ε2": {"0.5 eV": 76, "0.75 eV": 41, "1 eV": 30, "1.25 eV": 25, "1.5 eV": 20, "2 eV": 17, "3 eV": 14, "5 eV": 11}, "colour_CIELAB": {"L*": 74, "a*": 2, "b*": 1, "C*": 2}, "sunlight_absorbed_by_an_opaque_piece_percent": 47, "daylight_through_a_10_nm_film_percent": 28, "width_of_hyperbolic_range_eV": 0.0, "absorption_of_a_small_sphere_in_water_um2_per_um3": {"400 to 700 nm": 14, "700 to 1350 nm": 5.8}, "mean_interband_ε2_from_800_to_2500_nm": 35}, "structure": {"cell": {"a": 7.967, "c": 5.586}, "sites": [["Hf", "2c", "1/3", "2/3", 0], ["Hf", "2d", "1/3", "2/3", 0.5], ["Hf", "6k", 0.2635, 0, 0.2612], ["Si", "1a", 0, 0, 0], ["Si", "6k", 0.3911, 0, 0.7539]], "relaxed_in": "r²SCAN", "starting_structure": "a guess, made by putting other elements into a known structure and scaling its cell"}, "ground_state": {"method": "r²SCAN", "program": "dft", "energy_above_hull_meV_per_atom": 82, "magnetic_order": "none"}, "notes_on_the_results": {"notes": ["The free electrons' plasma energy is 2.69 eV (2.0 across c and 3.7 along c). The plasmon is given for light polarised along c, where the crystal conducts best. That polarisation's ε₁ first rises through zero at 1.39 eV, but with an ε₂ of 18 that is too damped to count as a plasmon. The lowest zero that is sharp, or has little loss, is the plasmon at 18.45 eV.", "For light polarised along c, the ε₂ of the transitions between bands is already over 1 at 0.3 eV, the lowest energy that is looked at, so no onset is given. A clear window, in which it stays under 1 just above the plasmon, is looked for only where the plasmon lies under 5 eV.", "The absorption of a small sphere of it in water has no strong, clear peak between 0.5 and 5 eV, but rises to 39 μm² per μm³ by 5 eV. The sphere's plasmon needs ε₁ near −3.5 and a small ε₂.", "From 4.82 eV to 6.15 eV, ε₁ is negative for one polarisation and positive for another, and that is the widest of several such stretches. But to count as hyperbolic it has to be larger in size than ε₂ in both, and no such range is 0.05 eV wide. Within that stretch it comes nearest at 5.72 eV, where ε is 1.7 + 11i across c and −1.3 + 10i along c."]}, "run_times": {"this_property": ["r²SCAN single point with independent-particle optics (17 atoms, 288 k-points, 285 bands, k·p interpolation between the k-points): 62 s on 16 vCPUs (AMD EPYC)."]}}